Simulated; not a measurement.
{"property": "capture of carriers at a defect's level", "host": "α-quartz SiO₂", "formula": "SiO2", "space_group": "P3_221", "defect": "As on a site of Si next to C on a site of Si", "symbol": "As_Si–C_Si", "level": "(0/-1)", "series": ["Capture at the levels of As_Si–C_Si in α-quartz SiO₂", "Capture at the (0/-1) level of As_Si in α-quartz SiO₂, alone and with a neighbouring defect", "Capture at the (0/-1) level of C_Si in α-quartz SiO₂, alone and with a neighbouring defect"], "method": "Every value is calculated by DFT, and not measured, in our plane-wave PAW DFT code. Each is under its method's name: the screened hybrid HSE06; DD-r²SCAN, which is r²SCAN with a share of 1/ε∞ = 0.417 of unscreened exact exchange; the middle-range hybrid HISS; or plain r²SCAN, whose gap is too narrow. The cell has 144 sites, on r²SCAN's lattice, with one mean-value k-point and smooth cutoffs centred on 510 eV (HSE06 and HISS) and 540 eV (DD-r²SCAN and r²SCAN). Each charge's start came from a search of many sites, shapes and spins in r²SCAN and HSE06, on an earlier build. HSE06 relaxed those starts. To find two states that a downhill path joins, one charge's structure is then given the other charge and relaxed. Each method relaxed both states at those spins, and followed each along the line through the minima, with closed shells kept unpolarised. Lower electronic states were searched for at both minima's structures, and not at the other points. The points take a looser SCF tolerance than the default, which moved a test's energy by under 0.2 meV. Where the carrier leaves its orbital on the defect, the difference of the two curves is extended as a straight line. Levels have Kumagai and Oba's correction (Phys. Rev. B 89, 195205), and count from that method's own band edges. The ions beyond the cell are added, as a second vibration that a point charge displaces, to the relaxation energies, Huang–Rhys factors, light, barriers and cross-sections. Cross-sections follow Alkauskas, Yan and Van de Walle (Phys. Rev. B 90, 075202), on each method's anharmonic curves. All take HSE06's electron–phonon coupling with the bands within 26 meV of the edge, uncorrected for the cell's charge, and a point charge's Sommerfeld factor at HSE06's harmonic mean mass. That analysis is by our own code. There is no spin–orbit coupling, dispersion term, vibrational entropy or narrowing of the gap by vibrations.", "lab_check": {"result": "This kind missed most of the marks that were set before it was compared with measurements. Only its levels passed. The figures are HSE06's, mostly for Si, Ge and GaN, and no gate oxide or silicon nitride was checked.", "levels": "Passed in HSE06 and DD-r²SCAN, and missed in the other two. 55 of 57 were found, and missed by 0.13 eV on average (10% of the gap), and by up to 0.67. DD-r²SCAN's missed by 0.13, HISS's by 0.18 and r²SCAN's by 0.28. Differences within a host missed by 0.14 eV, which is 90% of their mean size, though those over 0.2 eV had the right sign in 93% of pairs. The only three in oxides (Ga₂O₃ and ZnO) were all about 0.4 eV too shallow (34 to 71% of their depth). HSE06's gaps of GaN and AlN are 8% too narrow, and the other hybrids' 5 to 16% too wide. Oxides' gaps may be further off.", "relaxation_energies": "Missed. 20 were too large by 0.17 eV on average (53% of the measured mean), as an offset and not a factor, and the other hybrids' were larger still. In GaN about 0.07 eV of that comes from how the measured ones are defined. Changes within a host were good to 28%, and those over 0.1 eV had the right sign in 96% of pairs. Ten phonon energies were 37% too low, largely as they leave out the ions beyond the cell.", "light": "Missed. All 16 energies were too low, by 0.45 eV on average (17%; DD-r²SCAN's missed by 12% and HISS's by 11%) and by up to 1.3 in ZnO, though changes over 0.2 eV within a host all had the right sign. Ten widths in GaN were within 11% on average, but their order was unreliable.", "cross_sections": "Missed badly. 30 of 44 got a value. The 16 that release under three times their relaxation energy were off by a median factor of 10, and by up to 10⁵. The other 14 were off by a median factor of about 6,000, and by up to 10¹⁰ or more, nearly all too low, as were all 7 at attractive centres.", "barriers": "Missed. The cross-sections' own had a value for only 11, which missed by 0.02 eV on average, or as much as their size. Of the 16 classical barriers on the curves, 8 were under 0.1 eV, and the rest were 0.12 to 2.3 eV. So a high barrier or a small cross-section here doesn't show that the real capture is slow."}, "known_error": "A random sample, of 69 levels of 25 defects, was repeated in HSE06 in a cell about twice as large, at one k-point. In gaps over 2 eV the levels moved by 0.3% of the gap on average, the relaxation energies by 1.5% of their mean and the barriers by 5% of theirs. In narrower gaps those were 1.3%, 7% and 27%, the last mostly in a few cases. Cross-sections typically moved under twofold, but at worst by over 10⁵ (in Ge). By the later, fuller set of those repeats, about one in nine distances between the minima, and one in seven Huang–Rhys factors, moved by 10% or more. Searching 26 crossings in all coordinates changed their barriers by about 20% of their mean, and lowered 5 by over 0.1 eV. In a small cell, VASP's HSE06 repeated 172 sums of the two relaxation energies to 0.3% of their mean in the wider gaps, and to 0.5% in the narrower. In one more it ended in another electronic state, and was 55% higher. A barrier that rests on an extended curve is rough. Searching 61 defects again, with three times the random moves, found a lower state at 7 of their 183 stable charges (4%).", "definitions": "Q is the mass-weighted distance along the straight line from the higher charge's minimum (x = 0) to the lower's (x = 1). A charge's relaxation energy is its energy at the other's structure above its own minimum. Its phonon energy is from the cell's curvature along Q about that minimum, and its Huang–Rhys factor counts the phonons in its relaxation. A barrier on the curves is the least classical energy at which the two states meet, with the carrier at its band's edge. Tunnelling or a crossing off the line can make a real activation energy far lower, and a repulsive centre's field adds to it. Marcus's is (released − λ)²/4λ, for the mean relaxation energy λ, where the two are within twofold. A capture is inverted if it releases more than the final charge's relaxation energy. Light's energies are vertical ones, between the level and that band's edge. They're given where they lie in the gap and both charges keep the carrier on the defect, and don't show that it glows. A width is at half height, for a Gaussian. It takes one vibration along the line for all those in the cell, and so is narrower than they would give wherever soft and stiff ones both take part. A cross-section is for direct capture by many phonons alone, into one final structure, and is the coefficient over √(3kT/m), with the density-of-states mass. It leaves out capture through excited or hydrogen-like states, other vibrations, Auger capture and light, so a real one can be far larger. The carrier is taken to be in its band, though many oxides trap holes by themselves. A host's atom between the sites, with an empty site beside it, has sometimes just swung aside by about 1 Å, with its bonds whole. A small v is a vacancy.", "notes_with_values_in_HSE06_unless_they_name_another_method": ["Some of these results are doubtful; see the notes after them."], "band_gap_eV": {"HSE06": 7.82, "DD-r²SCAN": 10.58, "HISS": 8.97, "r²SCAN": 6.61}, "level_above_valence_band_eV": {"HSE06": 3.52, "DD-r²SCAN": 5.3, "HISS": 4.22, "r²SCAN": 2.73}, "distance_between_the_minima_u½Å": {"HSE06": 4.59, "DD-r²SCAN": 4.84, "HISS": 4.7, "r²SCAN": 4.53}, "longest_move_of_an_atom_Å": {"HSE06": 0.66, "DD-r²SCAN": 0.69, "HISS": 0.68, "r²SCAN": 0.65}, "part_of_each_relaxation_energy_from_ions_beyond_the_cell_eV": 0.33, "states": [{"charge": 0, "net_spin_μB": 1, "structure_in_HSE06": "One As lies 0.41 Å from a 4-fold site of Si, with 4 O at 1.73 to 1.91 Å. One C lies 0.31 Å from a 4-fold site of Si, with 4 O at 1.38 to 1.40 Å. Those two atoms are 2.96 Å apart.", "relaxation_energy_eV": {"HSE06": 1.97, "DD-r²SCAN": 2.38, "HISS": 2.24, "r²SCAN": 1.79}, "phonon_energy_meV": {"HSE06": 35, "DD-r²SCAN": 39, "HISS": 38, "r²SCAN": 34}, "Huang_Rhys_factor": {"HSE06": 49.0, "DD-r²SCAN": 56.0, "HISS": 53.0, "r²SCAN": 46.0}}, {"charge": -1, "net_spin_μB": 0, "structure_in_HSE06": "One O lies between the sites, with 1 C at 1.36 Å, 1 Si at 1.81 Å and 3 O at 2.09 to 2.29 Å. One As lies 0.44 Å from a 4-fold site of Si, with 3 O at 1.77 to 1.81 Å. One C lies 0.63 Å from a 4-fold site of Si, with 4 O at 1.36 to 1.43 Å. A 2-fold site of O is empty, 1.43 Å from the O, 1.31 Å from the As and 2.15 Å from the C.", "relaxation_energy_eV": {"HSE06": 2.12, "DD-r²SCAN": 2.34, "HISS": 2.31, "r²SCAN": 1.95}, "phonon_energy_meV": {"HSE06": 47, "DD-r²SCAN": 48, "HISS": 48, "r²SCAN": 45}, "Huang_Rhys_factor": {"HSE06": 41.0, "DD-r²SCAN": 45.0, "HISS": 44.0, "r²SCAN": 38.0}}], "electron_capture": {"reaction": "As_Si–C_Si(0) + e⁻ → As_Si–C_Si(-1)", "centre": "neutral", "energy_released_eV": {"HSE06": 4.3, "DD-r²SCAN": 5.28, "HISS": 4.76, "r²SCAN": 3.88}, "Marcus's_barrier_eV": {"HSE06": 0.62, "DD-r²SCAN": 0.9, "HISS": 0.68, "r²SCAN": 0.54}, "emitted_light_eV": {"HSE06": 2.18, "DD-r²SCAN": 2.93, "HISS": 2.45, "r²SCAN": 1.93}, "its_width_at_0_K_eV": {"HSE06": 0.64, "DD-r²SCAN": 0.66, "HISS": 0.67, "r²SCAN": 0.62}, "absorbed_light_that_frees_the_carrier_eV": {"HSE06": 6.27, "DD-r²SCAN": 7.66, "HISS": 7.0, "r²SCAN": 5.67}, "direct_multiphonon_cross_section_at_300_K_cm²": {"HSE06": 6.7e-22, "DD-r²SCAN": "under 1e-24", "HISS": 4.5e-23, "r²SCAN": 1e-20}, "in_HSE06": {"coupling_eV_per_u½Å": 0.03, "coupling_taken_at": "As_Si–C_Si(-1)", "Sommerfeld_factor_at_300_K": 1.0, "coefficient_at_300_K_cm³_per_s": 1.1e-14, "cross_section_cm²": {"150 K": 2.1e-22, "450 K": 3.1e-21}, "its_activation_energy_near_300_K_eV": 0.08}}, "hole_capture": {"reaction": "As_Si–C_Si(-1) + h⁺ → As_Si–C_Si(0)", "centre": "attractive", "energy_released_eV": {"HSE06": 3.52, "DD-r²SCAN": 5.3, "HISS": 4.22, "r²SCAN": 2.73}, "barrier_rests_on_an_extended_curve_in": "r²SCAN", "barrier_on_the_curves_eV": {"DD-r²SCAN": "over 2.5"}, "Marcus's_barrier_eV": {"HSE06": 0.26, "DD-r²SCAN": 0.92, "HISS": 0.41, "r²SCAN": 0.1}, "emitted_light_eV": {"HSE06": 1.55, "DD-r²SCAN": 2.92, "HISS": 1.97, "r²SCAN": 0.94}, "its_width_at_0_K_eV": {"HSE06": 0.58, "DD-r²SCAN": 0.6, "HISS": 0.59, "r²SCAN": 0.55}, "absorbed_light_that_frees_the_carrier_eV": {"HSE06": 5.64, "DD-r²SCAN": 7.65, "HISS": 6.53, "r²SCAN": 4.68}, "doubts_on_the_cross_section": "With the coupling at As_Si–C_Si(-1) instead, HSE06 gives 5.2e-20 cm². An attractive centre often captures much faster through its hydrogen-like states.", "direct_multiphonon_cross_section_at_300_K_cm²": {"HSE06": 1.9e-18, "DD-r²SCAN": "under 1e-24", "HISS": 9.9e-21, "r²SCAN": 1.3e-15}, "in_HSE06": {"coupling_eV_per_u½Å": 0.007, "coupling_taken_at": "As_Si–C_Si(0)", "Sommerfeld_factor_at_300_K": 63.0, "coefficient_at_300_K_cm³_per_s": 1.1e-11, "cross_section_cm²": {"150 K": 2.6e-18, "450 K": 2.4e-18}, "its_activation_energy_near_300_K_eV": 0.0}}, "agreement_between_methods": {"the_level_lies": {"in the gap's lower half": "HSE06, HISS and r²SCAN", "in the gap's upper half": "DD-r²SCAN"}, "the_lower_barrier_on_the_curves_is": {"the hole's": "HSE06 and r²SCAN", "the electron's": "DD-r²SCAN and HISS"}, "the_electron's_capture_is": {"inverted": "HSE06, DD-r²SCAN, HISS and r²SCAN"}, "the_hole's_capture_is": {"inverted": "HSE06, DD-r²SCAN, HISS and r²SCAN"}, "range_of_λ_among_the_hybrids_as_percent_of_its_mean": 14}, "atoms_in_HSE06": {"orbital_that_takes_the_carrier": "By Löwdin's projections at x = 0.5 and one k-point, which can make like atoms differ, it has 34% on As1 (mostly s), 30% on O1 (mostly p), 15% on O7 (mostly p) and 7% on O3 (mostly p), and 0% on the half of the atoms that is furthest from the defect.", "bonds_and_near_distances_that_change_most_Å_from_0_to_-1": ["Si1–O1 2.694 → 1.812", "O1–As1 1.908 → 2.511", "Si1–O3 1.659 → 1.751", "Si1–O9 1.610 → 1.690", "O6–As1 1.729 → 1.786", "Si1–O8 1.612 → 1.657"], "columns": "atom | place at x = 0, in Å from the defect's middle | move to x = 1, in Å | moments at x = 0 and 1, in μB | Bader charges likewise", "nearest_atoms": ["As1 | 1.13 -0.09 -0.95 | 0.06 -0.11 0.00 | 0.37 0.00 | 2.37 1.98", "C1 | -1.13 0.09 0.95 | -0.19 0.16 0.21 | 0.01 0.00 | 2.27 2.21", "O2 | -1.55 -1.16 1.35 | -0.02 0.07 0.08 | 0.00 0.00 | -1.44 -1.44", "O3 | -1.31 1.04 1.94 | -0.44 0.09 0.17 | 0.03 0.00 | -1.38 -1.35", "O4 | -1.83 0.45 -0.21 | -0.07 0.06 0.09 | 0.00 0.00 | -1.42 -1.42", "O5 | 0.79 1.48 -1.58 | 0.07 -0.07 -0.02 | 0.04 0.00 | -1.45 -1.48", "O6 | 2.67 0.32 -0.27 | 0.13 -0.01 -0.09 | 0.03 0.00 | -1.45 -1.48", "O7 | 1.71 -0.82 -2.50 | 0.03 -0.04 -0.04 | 0.19 0.00 | -1.42 -1.50", "Si1 | -0.13 2.06 2.50 | -0.06 -0.18 -0.17 | 0.00 0.00 | 3.34 3.34", "O8 | 0.78 2.76 1.37 | 0.05 0.05 0.04 | 0.00 0.00 | -1.67 -1.67", "O9 | -0.95 3.23 3.25 | 0.05 -0.04 -0.11 | 0.00 0.00 | -1.67 -1.67"]}, "curves_in_HSE06": {"columns": "x | Q in u½Å | the cell's energy in eV above its own minimum, of As_Si–C_Si(0) | of As_Si–C_Si(-1). Brackets mark a point that the curve leaves out, as one charge's electrons are changing their state there or before it, and a dash one that wasn't obtained.", "points": ["-0.75 | -3.42 | 2.617 | 6.766", "-0.57 | -2.63 | 1.427 | 5.110", "-0.40 | -1.83 | 0.633 | 3.773", "-0.23 | -1.07 | 0.194 | 2.774", "0.00 | 0.00 | 0.000 | 1.789", "0.17 | 0.76 | 0.076 | 1.298", "0.33 | 1.53 | 0.271 | 0.921", "0.50 | 2.29 | 0.543 | 0.608", "0.67 | 3.06 | 0.860 | 0.332", "0.83 | 3.82 | 1.212 | 0.106", "1.00 | 4.59 | 1.639 | 0.000", "1.21 | 5.53 | 2.478 | 0.300", "1.28 | 5.86 | (2.941) | 0.633", "1.38 | 6.34 | (3.878) | 1.464", "1.47 | 6.75 | – | 2.681"]}, "host_crystal": {"primitive_cell_Å": ["4.9192 0.0000 0.0000", "-2.4596 4.2602 0.0000", "0.0000 0.0000 5.4160"], "supercell_matrix": [[-2, 1, 0], [-2, -3, 0], [2, 1, 2]], "nearest_image_Å": 13, "means_over_directions_in_r²SCAN": {"optical_permittivity": 2.4, "static_permittivity": 4.5, "mean_longitudinal_optical_phonon_meV": 124}, "masses_of_one_band_and_valley_in_HSE06": {"electron": {"density_of_states": 0.49, "harmonic_mean": 0.49}, "hole": {"density_of_states": 4.2, "harmonic_mean": 3.0}}}, "notes_on_the_results": {"notes_with_values_in_HSE06_unless_they_name_another_method": ["As_Si–C_Si(0) is never the lowest charge (a negative U), by at least 0.35 eV: +1 and -1 are equal at 3.87 eV from the valence band's edge.", "In HSE06, DD-r²SCAN, HISS and r²SCAN an atom moves by over 0.6 Å, so one straight vibration describes the change only roughly.", "In DD-r²SCAN the bound on the hole's barrier holds only on this straight line. Two parabolas with the mean relaxation energy would cross at under half that height, so a bent path may be far lower.", "A level that involves a strongly relaxed state can depend on the cell. "]}, "run_times": ["HSE06 relaxation and search for lower electronic states in our DFT code, 3 runs (144 atoms): 17 to 38 s each on one H100.", "HSE06 in our DFT code: both charges' relaxations, the points of both curves, and the searches for lower electronic states (144 atoms): 150 s on one H100.", "HSE06 relaxation of the perfect supercell, and band edges in the primitive cell, in our DFT code (144 atoms): 15 s on one H200.", "HSE06 electron–phonon couplings with the band edges in our DFT code (144 atoms): 109 s on one H100.", "DD-r²SCAN in our DFT code: both charges' relaxations, the points of both curves, and the searches for lower electronic states (144 atoms): 244 s on one H100.", "DD-r²SCAN relaxation of the perfect supercell, and band edges in the primitive cell, in our DFT code (144 atoms): 14 s on one H200.", "HISS in our DFT code: both charges' relaxations, the points of both curves, and the searches for lower electronic states (144 atoms): 208 s on one H100.", "HISS relaxation of the perfect supercell, and band edges in the primitive cell, in our DFT code (144 atoms): 24 s on one H200.", "r²SCAN in our DFT code: both charges' relaxations, the points of both curves, and the searches for lower electronic states (144 atoms): 495 s on 32 vCPUs (Intel Xeon 6975P-C).", "r²SCAN relaxation of the perfect supercell, and band edges in the primitive cell, in our DFT code (144 atoms): 10 s on 32 vCPUs (AMD EPYC)."]}